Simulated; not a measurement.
{"formula": "Cs2PdBr6", "space_group": "Fm-3m", "property": "electric field gradients and quadrupole couplings", "method": {"name": "r²SCAN+rVV10", "program": "dft", "known_error": "In our tests on 74 crystals, 83 quadrupole couplings of various elements lay typically 10% from the measured ones, and within 25% four times in five, though small ones can be far off."}, "notes": ["The gradients are for atoms at rest. Vzz is the tensor's principal value of largest size. A coupling is the size of eQVzz/h, for the isotope's tabulated quadrupole moment Q (Stone, IAEA, INDC(NDS)-0833, 2021)."], "caution": "The crystal's structure or ground state is in some doubt; see the notes after the results.", "structure": {"cell": {"a": 10.559}, "sites": [["Cs", "8c", 0.25, 0.25, 0.25], ["Pd", "4a", 0, 0, 0], ["Br", "24e", 0.2361, 0, 0]], "relaxed_in": "r²SCAN+rVV10", "starting_structure": "a calculated one from the Materials Project"}, "values": {"sites": {"Cs": {"Vzz_1e21_V_per_m2": 0.0}, "Pd": {"Vzz_1e21_V_per_m2": 0.0}, "Br": {"Vzz_1e21_V_per_m2": 56.2, "asymmetry": 0.0, "Vzz_axis": "along ⟨100⟩ (towards a neighbouring Pd)", "isotope": "79Br", "quadrupole_coupling_size_MHz": 420, "highest_NQR_line_MHz": 210}}}, "ground_state": {"method": "r²SCAN+rVV10", "program": "dft", "energy_above_hull_meV_per_atom": 0, "magnetic_order": "none"}, "notes_on_the_results": {"notes": ["Among the atoms of Br, Vzz lies along 3 different directions.", "By Löwdin's projections, Br's p orbital along the axis of Vzz holds 1.47 electrons, and the two across it 1.89 each on average. These counts move charge from anions to cations, so they compare only between sites with like neighbours, and to about 0.03 electron. In our tests such counts followed large changes of a gradient, but not always those of about 10%.", "The remaining notes are on the crystal's structure and ground state.", "In our tests on compounds of Rh, Ir, Pd, Pt or Au with oxygen or a halogen, so narrow a gap in r²SCAN+rVV10 was typically 45 to 65% narrower than HSE06's, which may itself be too wide."]}, "run_times": {"this_property": ["r²SCAN+rVV10 single point with electric field gradients (9 atoms, 5×5×5 k-mesh): 18 s on 4 vCPUs (Intel Xeon).", "r²SCAN+rVV10 single point (9 atoms, 5×5×5 k-mesh): 19 s on 4 vCPUs (Intel Xeon).", "Together these used 2.5 vCPU-minutes."]}}